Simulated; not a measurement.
{"formula": "Rb2KRhF6", "space_group": "Fm-3m", "property": "point defect", "of": {"defect": "Rh vacancy"}, "method": {"name": "r²SCAN supercell at one k-point, searched from several starting structures in PBEsol, corrected for its size, and set against HSE06's band edges", "program": "VASP 6.6.1, with our DFT code for the band edges and the permittivity, and pydefect 0.10.1 for the correction"}, "notes": ["Charges from +1 to −3 were calculated, in a supercell of 60 atoms whose images lie 10.9 Å apart. There, at one mean-value k-point, away from Γ, VASP relaxed nine defect structures with PBEsol, and then, with r²SCAN, the best at each charge that the defect held. A relaxation stops, often at its first step in the second functional, once it is predicted to gain under 4 meV more in the first or 8 meV in the second, and that gain is counted. One that runs out of steps may have up to 50 meV left. The size correction (after Kumagai and Oba) uses a static permittivity of 8.6.", "The remaining notes are on the crystal's structure and ground state.", "In our tests on compounds of Rh, Ir, Pd, Pt or Au with oxygen or a halogen, the gap in r²SCAN was typically 30 to 50% narrower than HSE06's, which may itself be too wide."], "caution": "Some of these results are doubtful; see the notes after them.", "values": {"stable_charges": null, "transition_levels": null, "formation_energy_with_fermi_level_at_valence_band_top_eV": null, "formation_energy_with_fermi_level_in_mid_gap_eV": null}, "structure": {"cell": {"a": 8.902}, "sites": [["Rb", "8c", 0.25, 0.25, 0.25], ["K", "4a", 0, 0, 0], ["Rh", "4b", 0.5, 0.5, 0.5], ["F", "24e", 0.2776, 0, 0]], "relaxed_in": "r²SCAN", "starting_structure": "a measured one from the Crystallography Open Database"}, "ground_state": {"method": "r²SCAN", "program": "our DFT code", "energy_above_hull_meV_per_atom": 0, "magnetic_order": "none"}, "notes_on_the_results": {"notes": ["The perfect crystal gains by a distortion that a defect or a carrier set off in another calculation, so it is probably unstable at 0 K, and these numbers are for the undistorted form.", "The band edges are HSE06's, by our DFT code, 4.7 eV apart. Aligned by the mean electrostatic potential, HSE06's valence-band top lies 1.26 eV below r²SCAN's, and its conduction-band bottom 0.70 eV above r²SCAN's, whose gap is 2.76 eV with the supercell's settings. Unless it is said below, a deep level stays put while those edges move, so its depth changes by that edge's shift.", "The defect's levels aren't settled, since at a charge of −1 a run didn't finish or didn't settle.", "The study goes on without counting those runs of the defect, so none of the numbers below is settled. That leaves no calculated state at a charge of −1, though one there may be stable. It may lie far lower, so any formation energy below may be far too high, and any charge beyond those that were calculated is a guess. As the Fermi level rises through the gap, the defect's charge goes from 0 to −1, then −2, then −3. (0/−1) isn't settled: at a charge of 0, a further hole may well be held like the one before it, but this method can't show by how much. (−1/−2) isn't settled: at a charge of −1, a state that holds its hole may be missing. (−2/−3) isn't settled: at a charge of −2, not every starting structure settled in the search for a distortion that traps its hole. It isn't known whether the defect can turn positive.", "At a charge of −3, its 6 nearest F (at first 1.98 Å away) move about 0.25 Å outwards.", "Formation energy, not settled: 1.47 eV with the Fermi level in mid-gap (7.80 eV or less at the valence-band top and −5.61 eV at the conduction-band bottom), under the conditions of growth that favour the defect most, with a chemical potential, counted from the element at 0 K, of −3.75 eV for Rh, in equilibrium with solid KF from the Materials Project, solid RbF from the Materials Project and solid Rb₂RhF₆ from the Materials Project. Under the conditions that favour it least, it costs 3.75 eV more. Where the energy is below zero, the defect would form until it had moved the Fermi level.", "At a charge of +1 and −1 at least one starting structure didn't settle, or rearranged the whole cell, and is left out. At a charge of −1 or above, the vacancy's holes can bond the anions around it in many ways. So further starting structures brought those anions together, or moved one towards the empty site. The most promising new structures, if any, were also relaxed in r²SCAN, and count where it finds them clearly lower. A still lower one isn't ruled out.", "These further numbers aren't settled. At a charge of −2 the search for a trapped hole found one that is bound by 4.21 eV, but its atoms hadn't come to rest. With a calculated band mass of 12 free-electron masses, a hydrogen-like model would bind the hole at a charge of −2 by roughly 21 eV, though it doesn't hold for so tight an orbit.", "Another form of this crystal is 3 meV per atom lower, so this one may be unstable to a distortion that this supercell can't hold."], "on_the_method": {"known_error": "This sort of defect wasn't checked systematically, but donors' levels deeper than 0.1 eV were 0.4 eV from measured ones on average, and anion vacancies' 0.6 eV; formation energies were 0.5 eV off for Schottky and Frenkel pairs, nearly all in halides, and a like calculation of neutral oxygen vacancies was 0.8 eV off."}}, "run_times": {"this_property": ["Our DFT code, r²SCAN single point (10 atoms, 4×4×4 k-mesh): 5 s on 4 vCPUs (AMD EPYC).", "Our DFT code, HSE06 single point (10 atoms, 4×4×4 k-mesh): 18 s on 16 vCPUs (AMD EPYC).", "Our DFT code, r²SCAN single point with band energies (10 atoms, 5×5×5 k-mesh, bands at 4 k-points): 3 s on 4 vCPUs (AMD EPYC).", "Our DFT code, r²SCAN DFPT Γ-point phonons, permittivity and Born charges with their ground state (10 atoms, 5×5×5 k-mesh, further k-points of its own for the field's response): 18 s on 16 vCPUs (AMD EPYC).", "pydefect, finite-size charge corrections, 9 runs: 2 to 3 s each on 4 vCPUs (AMD EPYC), summing to 21 s.", "Its runs, timed or not, include those on the perfect crystal, and any on an element, but not those behind its hull of competing phases."]}}